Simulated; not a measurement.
{"material": "amorphous Si₂₉Se₄₀Te₃₁", "nominal_atomic_percent": {"Se": 40.0, "Si": 29.0, "Te": 31.0}, "how_its_cells_were_made": "A learned potential (a NEP) cooled 6 melts of about 100 atoms (starting temperature 1200 K) at 0.7 K/ps, under 0.3 GPa, and another, PET-MAD, annealed them. VASP, in r²SCAN+rVV10 without spin, then relaxed each glass's atoms and volume at 0 K. The melts were cooled under a load, which was chosen to bring six trial glasses near their measured densities. So fast a quench leaves more disorder than a real glass has, and the composition may really crystallise or unmix.", "cell": "Number 1 of 6. One cell's values scatter about the glass's.", "atoms_in_the_cell": {"Se": 40, "Si": 29, "Te": 31}, "structure": {"method": "A learned potential's quench, last relaxed in r²SCAN+rVV10 by our DFT code.", "cubic_cell_side_angstrom": 14.988, "positions_angstrom": {"Se": [[7.61, 2.33, 0.88], [9.96, 12.0, 5.8], [9.0, 7.79, 4.18], [10.61, 10.65, 2.24], [13.83, 0.91, 12.91], [2.08, 14.85, 14.1], [7.92, 4.21, 4.4], [4.59, 8.73, 8.5], [9.35, 5.33, 1.38], [9.46, 8.67, 7.7], [11.47, 4.9, 4.62], [12.41, 9.13, 5.23], [3.99, 12.39, 12.5], [4.28, 11.38, 1.2], [1.69, 6.31, 7.67], [2.85, 4.19, 4.47], [7.03, 10.98, 3.59], [5.78, 14.47, 14.96], [3.52, 7.81, 5.07], [12.17, 1.74, 6.97], [3.8, 2.69, 0.04], [12.05, 6.98, 9.62], [0.52, 14.61, 6.5], [12.18, 12.85, 13.02], [6.4, 1.05, 8.62], [3.81, 5.72, 10.57], [14.84, 5.46, 11.6], [5.2, 5.1, 7.12], [4.53, 1.1, 11.67], [8.85, 13.1, 9.49], [12.24, 14.37, 9.66], [12.76, 4.21, 14.48], [14.75, 3.49, 6.53], [12.16, 7.62, 1.94], [14.83, 6.3, 4.33], [5.44, 5.15, 2.12], [12.19, 10.73, 8.47], [3.49, 6.21, 14.02], [13.03, 7.91, 13.3], [3.18, 1.83, 7.23]], "Si": [[7.51, 4.22, 2.15], [9.55, 5.63, 3.65], [0.93, 1.7, 7.37], [5.18, 6.54, 8.92], [10.97, 8.77, 3.5], [7.86, 14.4, 7.93], [0.58, 4.13, 4.46], [13.01, 14.42, 14.52], [4.17, 14.52, 13.32], [13.7, 7.41, 11.17], [14.09, 5.93, 13.71], [13.46, 14.07, 11.6], [9.39, 2.66, 9.67], [13.89, 4.54, 1.46], [6.45, 10.64, 1.36], [4.93, 4.69, 14.91], [10.93, 10.09, 6.67], [12.93, 5.83, 3.14], [10.98, 8.99, 9.39], [1.73, 12.88, 12.92], [12.8, 1.54, 9.21], [7.47, 9.09, 13.76], [3.26, 5.79, 6.08], [2.75, 8.31, 7.17], [5.48, 1.49, 1.05], [6.47, 0.32, 10.8], [9.2, 11.74, 3.63], [2.79, 14.81, 6.18], [5.04, 6.45, 12.34]], "Te": [[0.1, 9.29, 10.29], [3.18, 9.09, 1.62], [0.22, 2.06, 9.74], [14.84, 2.53, 2.64], [0.64, 13.16, 10.67], [7.79, 11.52, 14.39], [6.58, 12.76, 10.68], [11.65, 3.33, 10.52], [0.51, 11.18, 14.26], [2.35, 11.38, 4.91], [3.03, 14.74, 3.66], [9.58, 1.41, 7.32], [0.62, 6.21, 0.7], [6.82, 4.89, 13.24], [0.97, 10.12, 2.87], [8.75, 14.12, 3.05], [9.63, 7.93, 13.24], [11.24, 0.29, 3.12], [7.54, 6.65, 9.94], [4.07, 13.05, 7.46], [6.5, 13.22, 6.15], [1.83, 9.33, 12.41], [11.32, 1.04, 0.51], [1.2, 10.27, 7.17], [14.45, 13.38, 1.21], [6.59, 8.18, 0.93], [8.62, 1.34, 11.67], [5.42, 1.13, 3.53], [8.45, 4.56, 8.32], [5.75, 8.86, 11.88], [10.31, 10.02, 11.58]]}}, "density": {"method": "The volume that VASP's r²SCAN+rVV10 gave after the learned potential's quench.", "known_error": "It was about 4% under the measured density in 32 chalcogenide glasses and films.", "g_per_cm3": 3.91}, "thermal_conductivity": {"method": "Calculated by the harmonic theory of Allen and Feldman, in r²SCAN+rVV10 without spin, by our plane-wave PAW DFT code. That relaxed the cell's atoms again at its volume, to 0.003 eV/Å, and found its force constants by perturbation theory, at 300 eV and Γ. They were interpolated to 4×4×4 wavevectors, with the long-ranged forces of the Born charges. A mode's diffusivity sums its couplings to the others by the heat flux, and we gave that sum's delta function a Gaussian's standard deviation of 0.41 meV, which is four spacings of the lower half of the modes. The modes have Bose–Einstein statistics, and the structure is frozen at every temperature. Anharmonicity, the long free paths of sound waves, any electrons' heat and a film's interfaces are left out.", "known_error": "It usually reads low, and it failed its check on changes. For about 35 chalcogenide glasses and films at room temperature, it gave a median of about 0.75 of the measured value, and 0.6 to 1.15 for eight in ten. Most bulk selenides read about 0.7, as did Ge₂Sb₂Te₅, the best-measured film, while one laboratory's films and two Te-rich glasses mostly read high. It followed the changes among bulk Ge–Ga–Se glasses, but among like tellurides it did worse than assuming none. Other temperatures are unchecked, and many such glasses soften or crystallise below 600 K.", "at_300_k_w_per_m_k": 0.132, "along_x_y_and_z_at_300_k_w_per_m_k": [0.131, 0.0998, 0.164], "by_temperature_w_per_m_k": {"100 K": 0.112, "150 K": 0.121, "200 K": 0.126, "250 K": 0.129, "300 K": 0.132, "400 K": 0.134, "500 K": 0.135, "600 K": 0.136}}, "dielectric_response": {"method": "Perturbation theory in r²SCAN+rVV10 by our DFT code, on one shifted k-point, with the ions' part from the harmonic modes at Γ. One soft mode can dominate that part in a cell.", "known_error": "These weren't checked against measurements, and defect levels in a quenched cell's gap can inflate them. In 99 chalcogenide cells the electronic constant was a median 6% above that of a method in VASP, and the static one 9%. In this cell, the program warned that the k-points may be too few for this response.", "electronic_dielectric_constant": 6.55, "static_dielectric_constant": 8.88, "mean_born_charges_e": {"Se": -1.26, "Si": 2.2, "Te": -0.43}}, "run_times": ["r²SCAN+rVV10 relaxation, perturbation theory with a field and Allen–Feldman sums in our DFT code (100 atoms): 1,260 s on 16 vCPUs (AMD EPYC)."]}